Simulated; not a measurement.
{"formula": "Hf5ZrRu4", "space_group": "P4/mmm", "property": "Bader charges", "method": {"name": "r²SCAN, with Bader's analysis of an all-electron density by linearised augmented plane waves (LAPW), on the structure that was relaxed by PAW", "program": "The DFT code, after a first analysis in the DFT code", "known_error": "LAPW is used since a first analysis by PAW showed a very flat density between the atoms. There a small change of the density can create, remove or multiply the electrons outside the atoms, and the DFT code warns that even a small error or strain can change an atom's charge by over 1 e. We give no figure for LAPW's own error, and these values are for one functional, one volume and one k-mesh, and for its default basis. A larger basis can still change or remove a faint maximum."}, "notes": ["Sites are numbered by element in the order of the structure's list, and are given only where an element's atoms differ by 0.05 e or more.", "A Bader charge is not an oxidation state: in a salt it's usually smaller, and in an alloy it also counts how the atoms share the space.", "Our own script averages the atoms' charges, and gives any maximum of the density on a bond between two like atoms of a non-metal or metalloid to those atoms.", "Electrons between the atoms, as in an electride, count as an atom's unless the density has a maximum there.", "The values leave out spin–orbit coupling."], "structure": {"cell": {"a": 3.234, "c": 17.154}, "sites": [["Hf", "1a", 0, 0, 0], ["Hf", "2g", 0, 0, 0.1886], ["Hf", "2g", 0, 0, 0.3764], ["Zr", "1d", 0.5, 0.5, 0.5], ["Ru", "2h", 0.5, 0.5, 0.0941], ["Ru", "2h", 0.5, 0.5, 0.2822]], "relaxed_in": "r²SCAN", "starting_structure": "a calculated one from the Alexandria database"}, "values": {"mean_charges_e": {"Hf": 1.26, "Zr": 0.28, "Ru": -1.63}, "charges_of_unlike_sites_e": {"Hf1": 1.58, "Hf2": 1.58, "Hf3": 0.79, "Ru1": -1.59, "Ru2": -1.68}, "mean_basin_volumes_Å3": {"Hf": 14.7, "Zr": 20.2, "Ru": 21.4}, "electrons_outside_the_atoms_per_formula_unit": 0.06}, "ground_state": {"method": "r²SCAN", "program": "dft", "energy_above_hull_meV_per_atom": 23, "magnetic_order": "none"}, "notes_on_the_results": {"notes": ["The density has maxima away from the nuclei, whose 0.06 electrons per formula unit belong to no atom.", "Those maxima are faint: on the way to a nearby nucleus the density falls by at most 0.011%. The charges of a formula unit's atoms add up to the electrons outside the atoms, and so depend on them too.", "A run by PAW on the same build, with a cutoff of 700 eV, has 0.06 electrons per formula unit outside the atoms, and the same charges within 0.01 e."]}, "run_times": {"this_property": ["r²SCAN single point with Bader charges (10 atoms, 484 k-points): 48 s on 4 vCPUs (AMD EPYC).", "r²SCAN all-electron LAPW single point with Bader charges (10 atoms, 484 k-points): 4.7 min on 4 vCPUs (Intel Xeon).", "r²SCAN single point with Bader charges (10 atoms, 484 k-points, 700 eV cutoff): 35 s on 4 vCPUs (Intel Xeon).", "Together these used 24 vCPU-minutes."]}}